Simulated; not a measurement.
{"formula": "Mg2Ag4Sn", "space_group": "Immm", "property": "orbital make-up of the electronic states", "method": {"name": "r²SCAN, with Löwdin's projections of the states", "program": "our DFT code", "known_error": "In our tests on 61 crystals, our DFT code and VASP agreed within 0.05 eV on a centre and 1 point on a share nine times in ten, but another choice of orbitals often changes a share by 10 to 60% of itself, and typically moves a centre by 0.1 eV, or by 0.3 for an early metal's d and 0.7 for a metal's p."}, "notes": ["Our DFT code projects the states on free atoms' orbitals, made orthogonal by Löwdin's method, and our own script averages over energy, so counts and shares are approximate.", "A shell's centre is the mean energy of the middle 80% of its filled states, over all its element's atoms, and its marks are the means around their 10% and 90% points. Its count includes its share of the bonds, so a formally empty shell has one too.", "Energies are from the Fermi level, and states are counted down to −12 eV, or −17 for Sn 5s and Sn 5p. A shell may have gaps between its marks, so its centre is a mean and needn't be a level. Weight in a distant band can pull a mark far out, and the centre too.", "Densities of states are of both spins, and are converged to about 5%, except beside narrow peaks and in dips. Those at the Fermi level are averaged over about 0.1 eV, so beside a steep edge they take in its tail.", "These states are calculated without spin–orbit coupling, which would split Sn 5p."], "caution": "Some of these results are doubtful; see the notes after them.", "values": {"filled_shells": {"Ag 4d": {"electrons_per_atom": 9.9, "centre_eV": -5.04, "lower_mark_eV": -6.1, "upper_mark_eV": -3.8}, "Sn 5s": {"electrons_per_atom": 1.7, "centre_eV": -7.23, "lower_mark_eV": -9.3, "upper_mark_eV": -2.1}, "Sn 5p": {"electrons_per_atom": 3.5, "centre_eV": -2.68, "lower_mark_eV": -6.1, "upper_mark_eV": -0.5}}, "states_at_the_fermi_level_per_eV_per_atom": 0.31, "mean_states_per_eV_per_atom_in_ranges_from_the_fermi_level": {"−1.5 to 0 eV": 0.34, "−0.3 to 0 eV": 0.33, "0 to 0.3 eV": 0.29, "0 to 1.5 eV": 0.26}, "shares_at_the_fermi_level_percent": {"Sn 5p": 27, "Ag 4d": 7, "Sn 5s": 3, "the rest": 63}, "states_at_the_fermi_level_per_eV_per_atom_of_its_element": {"Ag 4d": 0.037, "Sn 5s": 0.058, "Sn 5p": 0.58}}, "structure": {"cell": {"a": 3.341, "b": 4.613, "c": 17.957}, "sites": [["Mg", "4i", 0, 0, 0.392], ["Ag", "4i", 0, 0, 0.1346], ["Ag", "4j", 0.5, 0, 0.2645], ["Sn", "2b", 0, 0.5, 0.5]], "relaxed_in": "r²SCAN", "starting_structure": "a calculated one from the Alexandria database"}, "ground_state": {"method": "r²SCAN", "program": "our DFT code", "energy_above_hull_meV_per_atom": 73, "magnetic_order": "none"}, "notes_on_the_results": {"notes": ["Within 1.5 eV of the Fermi level the density of states, per eV and atom and averaged over about 0.1 eV, is highest (0.38) at −1.05 eV. Within 1.5 eV of the Fermi level it is lowest (0.22) at +1.10 eV.", "The rest of the states lies in shells that aren't named, such as most elements' outer s, or in no orbital, as between the atoms. At the Fermi level it is so large that the named shells are a poor description. Most metals' empty p shells aren't projected on, so their neighbours' counts and shares take in part of that weight."]}, "run_times": {"this_property": ["Our DFT code, r²SCAN single point with density of states (7 atoms, 11×11×11 k-mesh, 20×20×20 k-mesh for the density of states): 39 s on 16 vCPUs (AMD EPYC)."]}}